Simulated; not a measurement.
{"formula": "LiTaO3", "space_group": "R-3c", "property": "surface energy and band edges", "of": {"face": "(0 1 -1 2)", "terminations": ["O, with Ta at 0.45 Å beneath it as cut", "LiO, with O at 1.42 Å beneath it as cut"]}, "method": {"name": "r²SCAN on a slab", "program": "dft"}, "notes": ["The slab's two sides differ, so its energy and stress are their means, and any pair of numbers is in the order of the terminations.", "The slab is bare and stoichiometric. A learned potential (PET-OMat) chose its cut.", "The values leave out spin–orbit coupling.", "The remaining notes are on the crystal's structure and ground state.", "In a wide-gap oxide of Ti, V, Nb, Ta, Mo or W, the gap in r²SCAN is typically 0 to 15% below the measured edge of absorption, by our tests."], "caution": "Some of these results are doubtful; see the notes after them.", "values": {"mean_surface_energy_J_per_m2": null, "ionisation_energy_eV": null, "electron_affinity_eV": null}, "structure": {"cell": {"a": 5.181, "c": 13.685}, "sites": [["Li", "6a", 0, 0, 0.25], ["Ta", "6b", 0, 0, 0], ["O", "18e", 0.379, 0, 0.25]], "relaxed_in": "r²SCAN", "starting_structure": "a calculated one from the Open Quantum Materials Database", "slab": {"atoms": 50, "thickness_A": 18.8, "surface_cell": {"a": 5.18, "b": 5.46, "gamma": 90.0}}}, "ground_state": {"method": "r²SCAN", "program": "dft", "energy_above_hull_meV_per_atom": 17, "magnetic_order": "none"}, "notes_on_the_results": {"notes": ["As cut, the slab has an electric field inside, from a polar cut or from charge that passes between its sides, and it wasn't relaxed. Another termination of this face needn't have one. Such a field tilts a slab's levels, and makes its energy depend on its thickness. So its figures are unreliable, and none is given as a value.", "The cut breaks 7.1 Li–O (1.96 Å) and 7.1 Ta–O (1.98 Å) bonds per nm², besides 14.2 Li–O (2.80 Å) contacts, for the two new faces together.", "The remaining notes are on the crystal's structure and ground state.", "The crystal lies 17 meV per atom above another structure of this formula, a measured one (COD 2101846) in space group R3c."], "on_the_method": {"known_error": "None applies, since it gives no value."}}, "run_times": {"this_property": ["The learned potential PET-OMat, first guess at the structure, which DFT may not use (10 atoms): 10 s on 4 vCPUs (AMD EPYC).", "The learned potential PET-OMat, screening and relaxations of candidate slabs, 4 runs (at most 128 atoms): from 79 s (1 face) to 11 min (14 faces) on 16 vCPUs, summing to 16 min.", "r²SCAN relaxation in a fixed cell, 6 runs (cell with vacuum): from 12 s (30 atoms, 12 k-points, 6 steps) to 2.7 min (110 atoms, 8 k-points, 13 steps) on 16 vCPUs, summing to 5.6 min.", "r²SCAN single point, 12 runs: from 9 s (30 atoms, 16 k-points, cell with vacuum) to 3.8 min (100 atoms, 60 k-points, cell with vacuum) on 16 vCPUs, summing to 10 min.", "r²SCAN single point, 3 runs: from 4 s (10 atoms, 128 k-points) to 10 s (20 atoms, 72 k-points) on 4 vCPUs (AMD EPYC), summing to 19 s.", "r²SCAN single point with band energies, 3 runs (cell with vacuum): from 29 s (50 atoms, 16 k-points, bands at 38 k-points) to 1.8 min (100 atoms, 12 k-points, bands at 22 k-points) on 16 vCPUs (AMD EPYC), summing to 3.6 min.", "r²SCAN single point with band energies (10 atoms, 4×4×4 k-mesh, bands at 1 k-point): 3 s on 4 vCPUs (AMD EPYC).", "HSE06 single point with band energies (10 atoms, 4×4×4 k-mesh, bands at 2 k-points): 9 s on 16 vCPUs (AMD EPYC).", "Together these used 9.7 vCPU-hours.", "These runs were for 4 cuts of its faces together."]}}